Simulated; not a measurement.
{"formula": "LiTl2GaF6", "space_group": "Fm-3m", "property": "effective masses", "method": {"name": "r²SCAN without spin–orbit coupling or phonons, as the bare bands' conductivity masses, averaged over each edge's carriers at 300 K", "program": "The DFT code and BoltzTraP2 26.3.1", "known_error": "Without spin–orbit coupling, masses in compounds of Tl, Pb, Bi, Po or At can be far off, and in our tests on two lead chalcogenides were about four times the measured ones or more."}, "notes": ["The distance to the next band is the least at one k-point, among the states within 0.1 eV of the edge.", "Spin–orbit coupling on its heavy atoms can change the masses markedly.", "The remaining notes are on the crystal's structure and ground state.", "Without spin–orbit coupling, the gap in r²SCAN of a halide of Tl or Pb is typically about 10% too narrow.", "With spin–orbit coupling a gap in r²SCAN is usually too narrow, so it needn't be nearer the real one than the gap without."], "caution": "The crystal's structure or ground state is in some doubt; see the notes after the results.", "values": {"electron_mass_mₑ": 0.51, "electron_density_of_states_mass_mₑ": 1.2, "effective_density_of_conduction_states_at_300_K_per_cm3": 3.3e+19, "conduction_bottom_at": "X", "distance_to_the_next_conduction_band_eV": 1.23, "hole_mass_mₑ": 2.0, "hole_density_of_states_mass_mₑ": 10, "effective_density_of_valence_states_at_300_K_per_cm3": 8e+20, "valence_top_at": "X", "distance_to_the_next_valence_band_eV": 0.0}, "structure": {"cell": {"a": 8.207}, "sites": [["Li", "4a", 0, 0, 0], ["Tl", "8c", 0.25, 0.25, 0.25], ["Ga", "4b", 0.5, 0.5, 0.5], ["F", "24e", 0.2665, 0, 0]], "relaxed_in": "r²SCAN", "starting_structure": "a calculated one from the Materials Project"}, "ground_state": {"method": "r²SCAN", "program": "dft", "energy_above_hull_meV_per_atom": 10, "magnetic_order": "none"}, "notes_on_the_results": {"notes": ["The remaining notes are on the crystal's structure and ground state.", "The crystal lies 10 meV per atom above another structure of this formula, one from our own calculations in space group R-3m."]}, "run_times": {"this_property": ["r²SCAN single point with band energies, 3 runs (10 atoms, 4×4×4 k-mesh): from 5 s (bands at 20 k-points) to 10 s (bands at 86 k-points) on 4 vCPUs (Intel Xeon), summing to 24 s.", "r²SCAN single point with band energies, 3 runs (10 atoms, 4×4×4 k-mesh): from 5 s (bands at 205 k-points) to 9 s (bands at 320 k-points) on 16 vCPUs (Intel Xeon), summing to 20 s.", "BoltzTraP2, band interpolation and Boltzmann transport (10 atoms, 3 bands, 386 irreducible k-points): 9 s on 4 vCPUs (AMD EPYC).", "Together these used 7.5 vCPU-minutes."]}}